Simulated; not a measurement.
{"formula": "Hf5C4N", "space_group": "Immm", "property": "dilute substitutional solute", "of": {"solute": "Te"}, "method": {"name": "r²SCAN supercell, relaxed in a fixed cell and corrected for its strain", "program": "dft", "known_error": "In pure non-magnetic metals, plain r²SCAN missed 22 measured heats of solution by 0.13 eV on average and up to 0.5, 32 changes of volume by 0.6 Å³ and up to 3.8, with transition metals' the worst, and 18 bindings with a vacancy by 0.07 eV and up to 0.2, and all three heats at saturation were 0.3 to 0.7 eV too high; no compound was checked."}, "notes": ["One atom of Te took the place of one of N or C or Hf in a supercell of 60 atoms that repeats every 9.8 Å, and the atoms were relaxed in the fixed cell. Each of six unlike sites was calculated.", "An element's sites are numbered in the order in which the structure lists them.", "The values leave out spin–orbit coupling."], "values": {"replaces": "N", "heat_of_solution_from_its_element_eV": 4.21, "chemical_potential_of_the_replaced_atom_for_that_heat_from_its_element_eV": -3.81, "heat_of_solution_at_saturation_eV": 5.51, "change_of_volume_Å3_per_solute_atom": 23.7}, "structure": {"cell": {"a": 3.268, "b": 4.615, "c": 16.346}, "sites": [["Hf", "2a", 0, 0, 0], ["Hf", "4i", 0, 0, 0.2], ["Hf", "4i", 0, 0, 0.3982], ["C", "4j", 0.5, 0, 0.0986], ["C", "4j", 0.5, 0, 0.3018], ["N", "2d", 0.5, 0, 0.5]], "relaxed_in": "r²SCAN", "starting_structure": "a calculated one from the Alexandria database"}, "ground_state": {"method": "r²SCAN", "program": "dft", "energy_above_hull_meV_per_atom": 0, "magnetic_order": "none"}, "notes_on_the_results": {"notes": ["Its heat of solution on N is 4.21 eV, counted from trigonal Te (space group P3_121). That is for the growth of the host that favours the solute most, with a chemical potential, counted from the element at 0 K, of −3.81 eV for N, in equilibrium with solid Hf₃C₂N from Alexandria and solid Hf₆C₅ from Alexandria. The heat would be 4.36 eV on C1, 4.36 eV on C2, 5.32 eV on Hf3, 5.82 eV on Hf2 and 6.01 eV on Hf1, in the growth that favours each. So those differences needn't be site preferences. The Te prefers the site of N to that of C1 by 0.14 eV where the host is grown poorest in N or C, and the site of Hf3 to that of N by 0.82 eV where it is poorest in Hf. At saturation the heat on N is 5.51 eV, with chemical potentials, counted from the elements at 0 K, of −1.27 eV for Te and −3.78 eV for N, in equilibrium with solid Hf₆C₅N from Alexandria, solid HfTe₂ from the Materials Project and solid Hf₆C₅ from Alexandria. That heat depends on how stable solid Hf₆C₅N and solid Hf₆C₅ really are, for which only a predicted structure was used. The higher the heat at saturation, the less dissolves.", "With the Te on N, relaxing moves the nearest atoms: 6 Hf by 0.25 Å outwards on average. The Te stays on the site, and as nearest neighbours has 6 Hf at 2.58 Å. By the cell's stress and the host's bulk modulus, each atom of Te would swell the crystal by 23.7 Å³, or 192% of a mean atom's volume. For the fixed cell's strain, 0.39 eV has been taken off its energy there. For a large misfit, larger cells changed the heats by up to 0.2 eV in our three tests, and may change them by more. This state has no moments, and no run started with one on the solute.", "On C1 the Te would change the volume by +22.1 Å³, and has 6 Hf at 2.58 Å. On C2 it would change the volume by +21.9 Å³, and has 6 Hf at 2.57 Å. On Hf3 it would change the volume by +5.3 Å³, and has 4 C at 2.15 to 2.37 Å and 2 N at 2.61 Å. On Hf2 it would change the volume by +4.4 Å³, and has 6 C at 2.34 to 2.37 Å.", "No site between the atoms was calculated. Each cell was relaxed again after the Te had been pushed 0.3 Å off its place, so that no symmetry could hold it. That gained no more than 0.02 eV. A lower form may still have been missed. Zero-point motion and the entropy of vibrations are left out."]}, "run_times": {"this_property": ["Choice of a supercell: 3 s on 16 vCPUs (AMD EPYC).", "r²SCAN single point (10 atoms, 1,296 k-points): 1.7 min on 4 vCPUs (Intel Xeon 6975P-C).", "r²SCAN single point, 8 runs: from 20 s (10 atoms, 1,296 k-points) to 15 min (60 atoms, 216 k-points) on 16 vCPUs, summing to 45 min.", "r²SCAN relaxation in a fixed cell, 18 runs (60 atoms, 3×3×3 k-mesh): from 47 s to 4.0 min (both of those: 6 steps) on 16 vCPUs, summing to 33 min.", "Together these used 21 vCPU-hours.", "Its runs, timed or not, include those on the perfect crystal, but not any shared ones behind its elements' energies and its competing phases."]}}